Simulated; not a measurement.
{"formula": "Mn4SbSe8", "space_group": "R-3m", "property": "orbital make-up of the electronic states", "method": {"name": "r²SCAN, with Löwdin's projections of the states", "program": "our DFT code", "known_error": "In our tests on 61 crystals, our DFT code and VASP agreed within 0.05 eV on a centre and 1 point on a share nine times in ten, but another choice of orbitals often changes a share by 10 to 60% of itself, and typically moves a centre by 0.1 eV, or by 0.3 for an early metal's d and 0.7 for a metal's p."}, "notes": ["Our DFT code projects the states on free atoms' orbitals, made orthogonal by Löwdin's method, and our own script averages over energy, so counts and shares are approximate.", "A shell's centre is the mean energy of the middle 80% of its filled states, over all its element's atoms, and its marks are the means around their 10% and 90% points. Its count includes its share of the bonds, so a formally empty shell has one too.", "Energies are from the Fermi level, and states are counted down to −12 eV, or −17 for Sb 5s, Sb 5p and Se 4p. A shell may have gaps between its marks, so its centre is a mean and needn't be a level. Weight in a distant band can pull a mark far out, and the centre too.", "Densities of states are of both spins, and are converged to about 5%, except beside narrow peaks and in dips. Those at the Fermi level are averaged over about 0.1 eV, so beside a steep edge they take in its tail.", "The rest of the states lies in shells that aren't named, such as most elements' outer s, or in no orbital, as between the atoms. Most metals' empty p shells aren't projected on, so their neighbours' counts and shares take in part of that weight.", "These states are calculated without spin–orbit coupling, which would split Sb 5p and Se 4p.", "The remaining notes are on the crystal's structure and ground state.", "Without a U, r²SCAN can turn an insulating sulfide or selenide with moments into a metal, as r²SCAN did GaV₄S₈ in our tests, though most such metals had no gap in HSE06 either.", "r²SCAN can give a metal moments that are too large, or that the real one lacks, and can choose the wrong order."], "caution": "The crystal's structure or ground state is in some doubt; see the notes after the results.", "structure": {"cell": {"a": 7.396, "c": 19.645}, "sites": [["Mn", "3a", 0, 0, 0], ["Mn", "9e", 0.5, 0, 0], ["Sb", "3b", 0, 0, 0.5], ["Se", "6c", 0, 0, 0.2642], ["Se", "18h", 0.1662, 0.8338, 0.5931]], "relaxed_in": "r²SCAN", "starting_structure": "a calculated one from the Alexandria database"}, "values": {"filled_shells": {"Mn 3d": {"electrons_per_atom": 5.3, "centre_eV": -3.67, "lower_mark_eV": -4.9, "upper_mark_eV": -2.0}, "Sb 5s": {"electrons_per_atom": 1.9, "centre_eV": -9.09, "lower_mark_eV": -14.0, "upper_mark_eV": -2.0}, "Sb 5p": {"electrons_per_atom": 2.4, "centre_eV": null, "lower_mark_eV": null, "upper_mark_eV": -1.7}, "Se 4p": {"electrons_per_atom": 4.6, "centre_eV": -3.2, "lower_mark_eV": -5.4, "upper_mark_eV": -1.1}}, "states_at_the_fermi_level_per_eV_per_atom": 0.28, "mean_states_per_eV_per_atom_in_ranges_from_the_fermi_level": {"−1.5 to 0 eV": 0.38, "−0.3 to 0 eV": 0.25, "0 to 0.3 eV": 0.36, "0 to 1.5 eV": 0.54}, "shares_at_the_fermi_level_percent": {"Se 4p": 68, "Mn 3d": 26, "Sb 5p": 2, "Sb 5s": 1, "the rest": 4}, "states_at_the_fermi_level_per_eV_per_atom_of_its_element": {"Mn 3d": 0.23, "Sb 5s": 0.026, "Sb 5p": 0.071, "Se 4p": 0.31}}, "ground_state": {"method": "r²SCAN", "program": "our DFT code", "energy_above_hull_meV_per_atom": 52, "magnetic_order": "ferromagnetic"}, "notes_on_the_results": {"notes": ["Part of Sb 5p lies far down, among the s bands, which pull its lower mark down to −13.0 eV, and can pull its centre too, which comes out at −5.30 eV, so neither is given as a value.", "Within 1.5 eV of the Fermi level the density of states, per eV and atom and averaged over about 0.1 eV, is highest (0.95) at +1.30 eV. Within 1.5 eV of the Fermi level it is lowest (0.25) at −0.15 eV.", "The remaining notes are on the crystal's structure and ground state.", "The Mn ions lie on a symmetry axis and, by a rough count from the net moment, may have their d level partly filled, and no run started from a Jahn–Teller distortion that alternates from ion to ion. So r²SCAN could have missed a gap that needs such a distortion, or an order of the orbitals or charges."]}, "run_times": {"this_property": ["Our DFT code, r²SCAN single point with density of states (13 atoms, 6×6×6 k-mesh, 11×11×11 k-mesh for the density of states, spin-polarised): 2.0 min on 16 vCPUs (Intel Xeon)."]}}